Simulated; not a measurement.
{"material": "amorphous SiO₂/largely crystalline HfO₂ with an oxide layer of 50% Gd and 50% Yb", "family": "dipole layers between amorphous silica and largely crystalline hafnia", "design": {"dopant": "Gd", "codopant": "Yb", "share": 50}, "added_cations_1e14_per_cm2": {"Gd": 3.63, "Yb": 3.63}, "method": "Learned potentials made this structure. NEP89 quenched the two films, and PET-MAD relaxed them, and then, with every mass set to 25 u, melted the middle of the stack at 5000 K, held it at 3200 K for 4.5 ps, cooled it to 1400 K in 9 ps and then to 100 K, and relaxed it. r²SCAN in VASP at 420 eV (PAW, Γ point, dipole correction) then relaxed it for up to 12 steps, towards 0.12 eV/Å. Atoms tagged 0 stayed where the potentials put them, and those tagged 2 moved as one body. A threshold shift is the vacuum step of a blank, which is the same stack with a layer of HfO₂, less this stack's. The learned potential is poor for open 4f shells, so it melted Y in place of Gd, and only the DFT relaxation tells the two apart. There Gd is trivalent, with its 4f electrons held in the core, so their levels are left out of the gap. The learned potential is poor for open 4f shells, so it melted Lu in place of Yb, and only the DFT relaxation tells the two apart. There Yb is trivalent, with its 4f electrons held in the core, so their levels are left out of the gap. Our DFT code has no PAW file of Eu, Gd or Yb with 4f in the core, so VASP calculated these cells. The undoped ones are our DFT code's.", "check_against_measurements": "This method missed its check: for six elements, differences between mean shifts were 0.32 V off, where 0.25 was allowed and predicting no change gives 0.44. That supports a large change's direction, and not its size. The other quantities are unchecked. Measured with Gd alone, in other stacks: about −0.35 V from a cap of unknown dose, though +0.11 V without the gate's silicon overlayer (Caraveo-Frescas et al., Applied Physics Letters, 2012). No measured shift was compared for Yb.", "limits": "There is no silicon channel, gate metal or fixed charge, and the layer was put at the interface by hand. The potentials have no explicit long-range electrostatics. PET-MAD's energies favour large dipoles more than r²SCAN's do, so it probably exaggerates differences between layers. The slab's free faces can set its gap. The melt's height is fixed by an assumed volume for each oxide, which the added thickness mostly repeats.", "note": "This is one small glass. Its step scatters from glass to glass by 0.6 to 1.2 V, depending on the layer, so only the mean of many is a prediction. A state's shares are of its weight inside VASP's PAW spheres, and another division would give other shares.", "zero_of_the_shifts": "The blank only adds HfO₂ to HfO₂, which should shift nothing, yet its vacuum step lies 0.26 ± 0.05 V from that of the stack with no layer, for an unknown cause. So the zero of these shifts is unsure by about that much, and those from the blank were mostly more negative than the measured ones.", "threshold_shift_of_all_cells_V": {"mean": -0.424, "standard_error": 0.083, "cells": 128, "mean_from_the_stack_with_no_layer": -0.159}, "r2SCAN": {"vacuum_step_hafnia_less_silica_eV": -1.621, "slab_gap_eV": 4.014, "highest_filled_state_shares": {"O": 0.92, "Si": 0.0, "Hf": 0.01, "Yb": 0.01, "Gd": 0.06}, "lowest_empty_state_shares": {"O": 0.16, "Si": 0.0, "Hf": 0.84, "Yb": 0.0, "Gd": 0.0}, "threshold_shift_V": 0.051, "largest_force_left_eV_per_angstrom": 0.24, "dopants": {"Gd": {"effective_coordination_number": 5.0, "oxygen_bond_angstrom": 2.283, "share_of_its_oxygens_on_Si": 0.48, "share_of_its_oxygens_on_Hf": 0.57}, "Yb": {"effective_coordination_number": 4.98, "oxygen_bond_angstrom": 2.166, "share_of_its_oxygens_on_Si": 0.7, "share_of_its_oxygens_on_Hf": 0.5}}, "Si_O_Si_bridges": 36, "oxygens_on_one_Si": 24, "O_O_bonds": 0}, "structure_from_the_learned_potentials": {"cell_angstrom": [10.5, 10.5, 29.0], "elements": "O Si Si O O Si Si O O Si O O O O O O Si Si O O O O O Si O O O O O Si O O Si Si Si O O O O O Si O Si O O Si O Si O O O O O O Si Si Si O Si O Si O O O O O Si Si Si O O O O O O O Hf O O Hf Hf O Hf O Hf O O Hf O O O Hf O O Hf O Hf O O Hf O O O O Hf O O O Hf Hf O O O Hf O Hf O Hf O O O Hf O Hf O Hf O O O Hf O O Hf O O Hf O Hf O O O Hf O O Yb O O Gd O Gd Yb Gd Yb O O O O O O Yb O O O Gd", "tags": "01110110100100100000110011110000010110001101001101000110001101001101100012212112121121211212222111121122221221122221211121122112121112212211212211111111111111111111", "positions_angstrom": [[3.617, 1.126, 7.395], [0.234, 4.476, 12.165], [7.826, 0.415, 11.895], [8.178, 0.872, 10.355], [2.63, 7.328, 5.569], [2.611, 1.218, 16.514], [1.248, 1.697, 10.821], [6.095, 4.151, 5.806], [2.043, 1.936, 15.151], [1.507, 3.139, 6.191], [9.418, 0.23, 6.023], [1.94, 8.138, 12.347], [2.141, 4.634, 5.952], [0.182, 6.115, 6.015], [5.968, 2.798, 10.166], [10.441, 2.784, 5.859], [6.279, 2.517, 5.996], [1.749, 6.162, 6.345], [7.219, 9.412, 6.874], [8.988, 1.961, 7.945], [0.614, 3.047, 11.44], [6.603, 4.45, 15.129], [2.459, 2.173, 5.295], [8.832, 9.543, 6.975], [1.505, 1.074, 17.66], [4.206, 8.555, 10.863], [1.165, 9.083, 14.887], [7.812, 9.331, 12.134], [9.32, 8.074, 6.579], [2.61, 7.685, 8.664], [4.846, 8.746, 6.336], [6.202, 2.205, 7.595], [6.778, 5.261, 6.796], [8.23, 9.968, 18.729], [9.443, 6.507, 6.951], [0.207, 1.066, 9.788], [6.346, 1.083, 12.162], [1.699, 2.822, 7.786], [9.465, 6.393, 8.582], [7.808, 2.2, 5.544], [6.01, 7.758, 16.433], [5.971, 6.585, 10.88], [3.26, 8.761, 6.112], [1.374, 7.828, 9.768], [5.09, 1.649, 5.279], [9.194, 1.832, 6.321], [2.642, 1.808, 9.93], [3.517, 8.383, 12.321], [9.324, 9.931, 8.474], [0.281, 5.489, 10.842], [3.969, 6.852, 8.978], [2.619, 8.9, 7.59], [6.53, 4.688, 8.296], [8.822, 1.054, 13.0], [5.67, 2.508, 11.728], [3.077, 2.262, 8.422], [6.088, 8.315, 7.242], [6.265, 6.781, 6.751], [0.013, 6.84, 9.947], [9.293, 4.524, 13.014], [3.602, 1.123, 5.765], [4.158, 2.542, 12.27], [8.343, 5.433, 6.452], [1.749, 6.509, 7.952], [7.274, 6.825, 16.109], [9.564, 6.142, 16.617], [5.746, 3.326, 8.673], [9.258, 0.889, 9.161], [5.093, 7.523, 9.95], [5.972, 8.356, 8.874], [3.092, 10.142, 5.262], [4.138, 3.494, 8.523], [3.476, 10.389, 16.058], [0.476, 8.129, 21.715], [0.524, 9.88, 23.669], [3.959, 7.336, 19.168], [1.89, 9.878, 22.195], [6.502, 7.978, 17.996], [9.098, 8.559, 18.617], [7.139, 2.871, 22.213], [8.158, 6.493, 18.15], [5.728, 1.126, 21.725], [5.451, 1.525, 19.682], [4.875, 10.236, 18.782], [9.731, 4.622, 23.305], [7.388, 4.64, 18.1], [8.583, 9.876, 23.735], [0.702, 4.58, 19.486], [9.758, 7.238, 14.2], [8.25, 4.621, 21.926], [1.358, 4.683, 13.312], [7.139, 6.372, 22.213], [3.326, 9.876, 23.729], [8.585, 6.376, 23.735], [1.89, 2.877, 22.192], [3.913, 4.252, 15.08], [3.041, 6.329, 17.722], [1.689, 2.872, 20.131], [9.75, 6.152, 19.359], [7.142, 9.873, 22.208], [1.286, 9.834, 20.002], [7.014, 2.858, 20.125], [5.769, 2.872, 23.685], [5.724, 4.621, 21.727], [1.889, 6.378, 22.194], [3.005, 8.129, 21.911], [6.127, 1.785, 15.318], [8.254, 8.123, 21.921], [9.729, 8.124, 23.305], [0.434, 7.522, 15.864], [7.165, 6.369, 13.5], [5.725, 8.117, 21.726], [8.584, 2.871, 23.738], [9.731, 1.125, 23.304], [5.77, 6.37, 23.686], [0.48, 7.965, 19.553], [0.474, 4.627, 21.713], [5.536, 0.451, 16.671], [7.167, 9.836, 20.009], [9.267, 0.678, 19.008], [0.526, 2.878, 23.67], [5.862, 4.517, 19.571], [1.764, 4.764, 17.755], [4.472, 4.626, 23.307], [5.769, 9.874, 23.676], [5.255, 3.609, 16.381], [1.707, 6.384, 20.055], [3.008, 1.126, 21.909], [3.92, 2.07, 16.99], [4.472, 8.125, 23.307], [3.784, 9.721, 13.258], [6.18, 2.189, 17.861], [0.66, 1.253, 19.46], [3.004, 4.63, 21.911], [0.525, 6.376, 23.671], [5.457, 8.392, 19.642], [0.478, 1.131, 21.713], [4.474, 1.124, 23.305], [1.377, 7.796, 17.766], [10.046, 3.1, 18.84], [8.256, 1.124, 21.918], [8.489, 5.587, 14.808], [3.327, 2.877, 23.721], [3.327, 6.379, 23.726], [3.365, 8.473, 15.033], [9.655, 7.748, 10.993], [6.742, 6.43, 19.999], [8.393, 2.646, 17.628], [4.419, 3.079, 19.878], [5.278, 5.278, 13.458], [3.046, 1.172, 13.352], [0.135, 9.01, 12.811], [7.785, 2.634, 14.005], [6.479, 3.639, 12.56], [4.176, 7.236, 13.296], [4.675, 4.911, 17.898], [4.504, 7.117, 16.385], [8.966, 3.504, 15.618], [1.486, 0.66, 12.066], [7.731, 7.32, 11.781], [7.469, 10.486, 17.394], [5.741, 9.145, 15.666], [2.106, 6.502, 15.665], [1.754, 4.215, 15.302]]}, "structure_after_r2SCAN": {"cell_angstrom": [10.5, 10.5, 29.0], "elements": "O Si Si O O Si Si O O Si O O O O O O Si Si O O O O O Si O O O O O Si O O Si Si Si O O O O O Si O Si O O Si O Si O O O O O O Si Si Si O Si O Si O O O O O Si Si Si O O O O O O O Hf O O Hf Hf O Hf O Hf O O Hf O O O Hf O O Hf O Hf O O Hf O O O O Hf O O O Hf Hf O O O Hf O Hf O Hf O O O Hf O Hf O Hf O O O Hf O O Hf O O Hf O Hf O O O Hf O O Yb O O Gd O Gd Yb Gd Yb O O O O O O Yb O O O Gd", "tags": "01110110100100100000110011110000010110001101001101000110001101001101100012212112121121211212222111121122221221122221211121122112121112212211212211111111111111111111", "positions_angstrom": [[3.617, 1.126, 7.395], [0.548, 4.728, 12.026], [8.068, 0.808, 11.932], [8.169, 0.963, 10.296], [2.63, 7.328, 5.569], [3.267, 1.966, 16.363], [1.298, 1.806, 10.807], [6.095, 4.151, 5.806], [2.505, 2.697, 15.126], [1.507, 3.139, 6.191], [9.418, 0.23, 6.023], [2.213, 8.302, 12.249], [2.141, 4.634, 5.952], [0.182, 6.115, 6.015], [5.99, 2.852, 10.178], [10.441, 2.784, 5.859], [6.279, 2.517, 5.996], [1.749, 6.162, 6.345], [7.219, 9.412, 6.874], [8.988, 1.961, 7.945], [0.858, 3.232, 11.407], [7.195, 5.162, 14.928], [2.459, 2.173, 5.295], [8.832, 9.543, 6.975], [2.238, 1.747, 17.554], [4.313, 8.749, 10.719], [1.754, 9.791, 14.701], [8.381, 9.759, 12.286], [9.32, 8.074, 6.579], [2.61, 7.685, 8.664], [4.846, 8.746, 6.336], [6.202, 2.205, 7.595], [6.778, 5.261, 6.796], [9.01, 10.799, 18.451], [9.443, 6.507, 6.951], [0.199, 1.139, 9.846], [6.533, 1.268, 12.228], [1.699, 2.822, 7.786], [9.465, 6.393, 8.582], [7.808, 2.2, 5.544], [6.734, 8.521, 16.221], [5.971, 6.7, 10.941], [3.26, 8.761, 6.112], [1.373, 7.966, 9.704], [5.09, 1.649, 5.279], [9.194, 1.832, 6.321], [2.677, 1.788, 9.917], [3.736, 8.721, 12.235], [9.324, 9.931, 8.474], [0.535, 5.611, 10.649], [3.969, 6.852, 8.978], [2.619, 8.9, 7.59], [6.53, 4.688, 8.296], [9.092, 1.709, 12.774], [5.802, 2.67, 11.786], [3.077, 2.262, 8.422], [6.088, 8.315, 7.242], [6.265, 6.781, 6.751], [0.057, 6.918, 9.84], [9.626, 4.889, 12.853], [3.602, 1.123, 5.765], [4.299, 2.679, 12.333], [8.343, 5.433, 6.452], [1.749, 6.509, 7.952], [7.988, 7.605, 15.829], [10.279, 6.848, 16.505], [5.746, 3.326, 8.673], [9.282, 0.914, 9.15], [5.074, 7.551, 9.939], [5.972, 8.356, 8.874], [3.092, 10.142, 5.262], [4.138, 3.494, 8.523], [4.084, 11.192, 15.702], [1.315, 9.004, 21.45], [1.364, 10.755, 23.404], [4.852, 8.031, 18.985], [2.729, 10.753, 21.93], [7.295, 8.789, 17.752], [9.916, 9.41, 18.302], [7.978, 3.747, 21.948], [8.949, 7.331, 17.97], [6.567, 2.002, 21.46], [6.183, 2.395, 19.453], [5.647, 11.042, 18.567], [10.57, 5.498, 23.04], [8.153, 5.506, 17.925], [9.422, 10.751, 23.47], [1.434, 5.429, 19.277], [10.447, 7.714, 14.12], [9.09, 5.496, 21.661], [1.706, 5.063, 13.095], [7.978, 7.248, 21.948], [4.165, 10.752, 23.464], [9.424, 7.251, 23.47], [2.729, 3.752, 21.927], [4.469, 4.951, 14.924], [3.787, 7.082, 17.586], [2.465, 3.738, 19.889], [10.532, 7.053, 19.208], [7.981, 10.749, 21.944], [2.083, 10.689, 19.801], [7.778, 3.713, 19.868], [6.608, 3.747, 23.42], [6.563, 5.496, 21.462], [2.728, 7.254, 21.93], [3.844, 9.004, 21.646], [6.756, 2.55, 15.171], [9.093, 8.999, 21.656], [10.568, 9.0, 23.04], [1.113, 8.251, 15.722], [7.764, 6.919, 13.189], [6.564, 8.992, 21.461], [9.423, 3.746, 23.473], [10.57, 2.0, 23.039], [6.609, 7.245, 23.42], [1.282, 8.834, 19.305], [1.313, 5.502, 21.448], [6.218, 1.213, 16.475], [7.986, 10.639, 19.756], [10.035, 1.512, 18.757], [1.365, 3.753, 23.405], [6.63, 5.388, 19.329], [2.5, 5.56, 17.584], [5.311, 5.501, 23.042], [6.608, 10.749, 23.411], [5.843, 4.329, 16.167], [2.524, 7.241, 19.78], [3.847, 2.001, 21.644], [4.592, 2.768, 16.851], [5.312, 9.0, 23.042], [4.023, 10.144, 12.991], [6.855, 3.023, 17.654], [1.392, 2.118, 19.281], [3.842, 5.505, 21.646], [1.364, 7.251, 23.406], [6.265, 9.213, 19.406], [1.318, 2.007, 21.448], [5.313, 2.0, 23.04], [2.199, 8.628, 17.546], [10.802, 3.941, 18.66], [9.095, 1.999, 21.653], [9.071, 6.247, 14.652], [4.166, 3.752, 23.456], [4.166, 7.254, 23.461], [4.027, 9.143, 14.925], [9.698, 7.831, 10.875], [7.569, 7.297, 19.784], [9.092, 3.454, 17.454], [5.197, 3.954, 19.72], [5.793, 5.826, 13.201], [3.045, 1.446, 13.394], [0.38, 9.28, 12.536], [8.31, 3.354, 13.792], [6.66, 3.886, 12.465], [4.617, 7.767, 13.246], [5.4, 5.657, 17.689], [5.236, 7.864, 16.252], [9.611, 4.308, 15.448], [1.51, 0.811, 12.075], [7.741, 7.954, 11.459], [8.191, 11.33, 17.154], [6.383, 9.911, 15.477], [2.788, 7.258, 15.511], [2.278, 4.961, 15.121]]}, "run_times": ["melt and quench of 2 cells with the learned potential PET-MAD, 64 runs (164 atoms): 2,868 to 4,470 s each on 4 vCPUs (AMD EPYC, Intel Xeon).", "r²SCAN relaxation in VASP, 128 runs (164 atoms): 917 to 5,126 s each on 16 vCPUs (AMD EPYC, Intel Xeon).", "HSE06 single point in VASP, 4 runs (164 atoms): 1,371 to 2,022 s each on 16 vCPUs (AMD EPYC, Intel Xeon)."]}